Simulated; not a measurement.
{"formula": "K3Pa2NpN6", "space_group": "C2/m", "property": "electric field gradients and quadrupole couplings", "method": {"name": "r²SCAN", "program": "dft", "known_error": "In our tests on 74 crystals, none a known magnet or with a U, 83 quadrupole couplings lay typically 10% from the measured ones, but small ones can be far off, and in four salts with nearly degenerate d orbitals Fe's Mössbauer splittings were mostly 1.6 to 3 times too large."}, "notes": ["The gradients are for atoms at rest. Vzz is the tensor's principal value of largest size. A coupling is the size of eQVzz/h, for the isotope's tabulated quadrupole moment Q (Stone, IAEA, INDC(NDS)-0833, 2021). A site's number counts its element's sites in the structure's order.", "Spin–orbit coupling is left out, which can move the gradients at and beside Pa and Np. In our tests it moved some heavy elements' by next to nothing, and Bi's in Bi₂Se₃ by over half.", "The gradients are those of the magnetic state, whose order, uneven filling of the orbitals or slight distortion can give a site a gradient or an asymmetry that the structure's symmetry forbids. Where it makes a site's atoms differ, the largest is given. An NQR line leaves out the hyperfine field of that order, which would split it.", "The remaining notes are on the crystal's structure and ground state.", "Few compounds of Pa have been made, so a missing competing phase is likelier than usual.", "A partly filled 5f shell has several states in r²SCAN, and a calculation can end in one that is up to 0.1 eV per atom above the lowest, with another gap and another ranking of the magnetic orders.", "The ground state's moments on neptunium are the spins alone, without the orbital moments that spin–orbit coupling brings. The real moments on neptunium, and their order, may be quite different, or they may vanish.", "r²SCAN puts the filled 5f levels of neptunium too high and the empty ones too low, so the real gap may be much wider than r²SCAN's.", "With spin–orbit coupling a gap in r²SCAN is usually too narrow, so it needn't be nearer the real one than the gap without.", "r²SCAN can choose the wrong magnetic order, or give one to a crystal that really has none."], "structure": {"cell": {"a": 6.245, "b": 10.654, "c": 6.729, "beta": 108.8}, "sites": [["K", "2a", 0, 0, 0], ["K", "4g", 0, 0.3356, 0], ["Pa", "4h", 0, 0.1652, 0.5], ["Np", "2d", 0, 0.5, 0.5], ["N", "4i", 0.2142, 0, 0.6643], ["N", "8j", 0.2147, 0.3373, 0.659]], "relaxed_in": "r²SCAN", "starting_structure": "a calculated one from the Alexandria database"}, "values": {"sites": {"K1": {"Vzz_1e21_V_per_m2": -4.59, "asymmetry": 0.16, "isotope": "39K", "quadrupole_coupling_size_MHz": 6.7, "highest_NQR_line_MHz": 3.36}, "K2": {"Vzz_1e21_V_per_m2": -4.28, "asymmetry": 0.05, "isotope": "39K", "quadrupole_coupling_size_MHz": 6.23, "highest_NQR_line_MHz": 3.12}, "Pa": {"Vzz_1e21_V_per_m2": null}, "Np": {"Vzz_1e21_V_per_m2": null}, "N1": {"Vzz_1e21_V_per_m2": 1.65, "asymmetry": 0.59, "Vzz_axis": "along c", "isotope": "14N", "quadrupole_coupling_size_MHz": 0.816, "highest_NQR_line_MHz": 0.733}, "N2": {"Vzz_1e21_V_per_m2": 1.73, "asymmetry": 0.28, "Vzz_axis": "at 54° to its shortest bond (to Np)", "isotope": "14N", "quadrupole_coupling_size_MHz": 0.854, "highest_NQR_line_MHz": 0.7}}}, "ground_state": {"method": "r²SCAN", "program": "dft", "energy_above_hull_meV_per_atom": 27, "magnetic_order": "antiferromagnetic"}, "notes_on_the_results": {"notes": ["In 10²¹ V/m², Vzz comes out as +88.4 (asymmetry 0.19) at Pa and +75.4 (asymmetry 0.11) at Np. That isn't given as a value, since the f shell may be partly filled, and this calculation can't be relied on for which of its orbitals are filled.", "By Löwdin's projections, N1's p orbital along the axis of Vzz holds 1.36 electrons, and the two across it 1.37 each on average; N2's p orbital along the axis of Vzz holds 1.35 electrons, and the two across it 1.36 each on average. These counts move charge from anions to cations, so they compare only between sites with like neighbours, and to about 0.03 electron. In our tests an imbalance of under 0.2 electron followed the gradient poorly."]}, "run_times": {"this_property": ["r²SCAN single point with electric field gradients (24 atoms, 90 k-points, spin-polarised): 2.6 min on 16 vCPUs (Intel Xeon).", "r²SCAN single point (24 atoms, 90 k-points, spin-polarised): 2.0 min on 16 vCPUs (Intel Xeon).", "Together these used 74 vCPU-minutes."]}}